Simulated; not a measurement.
{"formula": "Cu3As", "space_group": "I-43d", "property": "Bader charges", "method": {"name": "r²SCAN, with Bader's analysis of the density", "program": "our DFT code", "known_error": "In our tests on over 100 crystals, our DFT code's and VASP's mean charges of an element differed by 0.01 e in the median, and by about 0.3 e at most, in perchlorates, where our DFT code's match a calculation with all the electrons."}, "notes": ["A Bader charge is not an oxidation state: in a salt it's usually smaller, and in an alloy it also counts how the atoms share the space.", "Our own script averages the atoms' charges, and gives any maximum of the density on a bond between two like atoms of a non-metal or metalloid to those atoms.", "Electrons between the atoms, as in an electride, count as an atom's unless the density has a maximum there."], "caution": "The crystal's structure or ground state is in some doubt; see the notes after the results.", "values": {"mean_charges_e": {"Cu": 0.16, "As": -0.47}, "mean_basin_volumes_Å3": {"Cu": 12.2, "As": 18.1}}, "structure": {"cell": {"a": 9.572}, "sites": [["Cu", "48e", 0.0313, 0.1177, 0.6824], ["As", "16c", 0.0335, 0.0335, 0.0335]], "relaxed_in": "r²SCAN", "starting_structure": "a measured one from the Crystallography Open Database"}, "ground_state": {"method": "r²SCAN", "program": "our DFT code", "energy_above_hull_meV_per_atom": 7, "magnetic_order": "none"}, "notes_on_the_results": {"notes": ["The remaining notes are on the crystal's structure and ground state.", "Learned potentials relaxed some other structures of this formula and put them higher, and DFT didn't calculate them, so one may still be lower."]}, "run_times": {"this_property": ["Our DFT code, r²SCAN single point with Bader charges (32 atoms, 6×6×6 k-mesh): 44 s on 16 vCPUs (AMD EPYC)."]}}